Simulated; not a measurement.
{"formula": "Ti4CSb", "space_group": "C2/c", "property": "relaxed structure and formation energy", "method": {"name": "r²SCAN", "program": "dft", "known_error": "On alloys and other crystals with few anions or none in our tests, it missed measured formation enthalpies by 0.05 eV per atom and volumes by 1.5% on average. Its competing phases and elements may have used any of our builds. Put on one zero, their energies agreed within 0.13 meV per atom in nine of ten, but about one magnetic run in fifty ended in another state."}, "notes": ["A learned potential took the relaxation's first steps, and DFT finished it. No distortion of lower symmetry was looked for, except any that an order of spins or orbitals brings, so the crystal may be unstable against one.", "The values with spin–orbit coupling rest on a further run, with no atom moved. All the others leave it out.", "The hull is built from a list of measured and predicted phases of these elements, in the same method. Most of those were relaxed by a learned potential and then loosely by DFT, which in a few left the potential's cell as it was.", "In our tests the cohesive energies of 22 transition metals missed by 0.4 eV per atom on average, and a compound carries its elements' errors in proportion.", "The states at the Fermi level are averaged over about 0.1 eV.", "A label such as Ti1 counts that element's sites, in the structure's order.", "The formation energy is relative to ω-Ti (lower in r²SCAN than its usual form), graphite and rhombohedral Sb.", "Our list of phases has no other structure of this formula, so none was compared."], "structure": {"cell": {"a": 12.795, "b": 5.082, "c": 6.061, "beta": 105.36}, "sites": [["Ti", "8f", 0.0991, 0.0867, 0.9487], ["Ti", "8f", 0.1957, 0.429, 0.6684], ["C", "4c", 0.25, 0.25, 0], ["Sb", "4e", 0, 0.385, 0.25]], "relaxed_in": "r²SCAN", "before_relaxation": {"source": "a calculated one from the Alexandria database", "space_group": "C2/c", "cell": {"a": 12.854, "b": 5.093, "c": 6.078, "beta": 105.5}, "sites": [["Ti", "8f", 0.0989, 0.0873, 0.9488], ["Ti", "8f", 0.196, 0.4278, 0.6677], ["C", "4c", 0.25, 0.25, 0], ["Sb", "4e", 0, 0.3862, 0.25]]}}, "values": {"formation_energy_eV_per_atom": -0.557, "energy_above_hull_meV_per_atom": 106, "cohesive_energy_eV_per_atom": 5.37, "band_gap_eV": 0.0, "states_at_fermi_level_per_eV_per_atom": 0.68, "unenhanced_sommerfeld_coefficient_mJ_per_K2_per_mol_of_atoms": 1.6, "density_g_per_cm3": 5.69, "volume_Å3_per_atom": 15.83, "magnetic_order": "none", "formation_energy_with_spin_orbit_eV_per_atom": -0.556, "band_gap_with_spin_orbit_eV": 0.0, "states_at_fermi_level_with_spin_orbit_per_eV_per_atom": 0.68, "dimensions_of_bonding": 3, "is_polar": false, "nearest_neighbours_Å": {"Ti–C": 2.05, "Ti–Sb": 2.83}, "neighbours": {"Ti1": "1 C at 2.05 Å, 3 Sb (1 at 2.83, 1 at 2.91 and 1 at 3.07 Å) and 9 Ti at 2.90 to 3.16 Å", "Ti2": "2 C at 2.14 and 2.15 Å (135° apart), 2 Sb at 2.84 and 3.06 Å and 10 Ti at 2.91 to 3.30 Å", "C": "6 Ti (2 at 2.05, 2 at 2.14 and 2 at 2.15 Å) [CTi₆ octahedron, angles 87 to 93°]", "Sb": "10 Ti at 2.83 to 3.07 Å and 2 Sb at 3.25 Å"}, "lowest_mixture_of_other_formulas": [{"formula": "Ti3Sb", "space_group": "Pm-3n", "share_of_atoms": 0.444, "formation_energy_eV_per_atom": -0.444, "structure_is_from": "the Materials Project"}, {"formula": "Ti3C2", "space_group": "Fddd", "share_of_atoms": 0.278, "formation_energy_eV_per_atom": -0.903, "structure_is_from": "Alexandria"}, {"formula": "Ti3CSb", "space_group": "Cmcm", "share_of_atoms": 0.278, "formation_energy_eV_per_atom": -0.776, "structure_is_from": "Alexandria"}], "energy_above_that_mixture_meV_per_atom": 106}, "notes_on_the_results": {"notes": ["No lower state came from starting with parallel or opposed spins."]}, "run_times": {"relaxation_and_ground_state": ["The learned potential PET-MAD, first guess at the structure, which DFT may not use (12 atoms): 17 s on 4 vCPUs (AMD EPYC).", "r²SCAN single point, 2 runs (12 atoms): 22 s (200 k-points, light settings) and 46 s (60 k-points, spin-polarised) on 4 vCPUs (Intel Xeon).", "r²SCAN single point, 9 runs (12 atoms): from 10 s to 29 s (both of those: 200 k-points, spin-polarised, light settings) on 16 vCPUs, summing to 3.1 min.", "r²SCAN relaxation (12 atoms, 243 k-points, 6 steps): 18 s on 16 vCPUs (Intel Xeon).", "r²SCAN single point with band energies (12 atoms, 240 k-points, bands at 339 k-points): 32 s on 16 vCPUs (Intel Xeon).", "r²SCAN single point with density of states (12 atoms, 135 k-points, 1,080-point k-mesh for the density of states): 17 s on 16 vCPUs (Intel Xeon).", "r²SCAN+SOC single point with density of states (12 atoms, 135 k-points, 1,080-point k-mesh for the density of states): 30 s on 16 vCPUs (AMD EPYC).", "Together these used 82 vCPU-minutes."]}}